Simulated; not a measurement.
{"material": "amorphous Si₅₃H₄₇ at 1.778 g/cm³", "family": "covalent amorphous films", "design": {"base": "Si", "second": "H", "second_percent": 47, "third": null, "third_percent": 0, "fourth": null, "fourth_percent": 0, "packing": 87}, "nominal_atomic_percent": {"H": 47.0, "Si": 53.0}, "method": "One cell of this glass, which learned potentials quenched from the melt and DFT then relaxed. One cell's values scatter about the glass's. Springs hindered gas molecules from forming while it was hot, and where there is Si they also hinder any O from bonding to C or H. The density is an input. So fast a quench leaves far more dangling bonds than a real film has, and the composition may really crystallise or unmix. VASP then calculated the cells in r²SCAN+rVV10 at one k-point, without spin. A cell counts as relaxed if no force is over 0.15 eV/Å. A learned potential proposes how the ions follow a strain or a field, and directions in which it slides are pinned. That can leave one cell's modulus a fifth too high. The moduli are Voigt's averages, an upper bound. Neighbours are counted within 0.4 Å of the sum of their covalent radii but not across four-membered rings, and their means are over the atoms other than hydrogen. The mean bond length averages each kind of bond's median, and leaves out bonds to hydrogen. The formation energy is from the elements' crystals and molecules, whose runs had their own cutoff and k-meshes, with no correction. The electrons' responses are plain r²SCAN's. The spectrum is of independent electrons on a finer mesh, with the empty bands raised by HSE06's shift. The index is at 633 nm, from ε∞ in a finite field, with that spectrum's dispersion. A defect's absorption can pull a cell's index below √ε∞.", "check_against_measurements": {"summary": "Against measurements on deposited films, at their measured densities, this method's mean error, and its root-mean-square error in a change, were: Young's modulus 15% high and 31% (9 cases, and 4 with no value); index 31% high and 76% (10 cases, and 7 with no value); dielectric constant κ 4% low and 23% (13 cases, and 1 with no value). Over amorphous materials of all sorts, they were 1% high and 2% for 50 bond lengths, and 1% high and 13% for 53 coordination numbers. The index did no better than predicting no change. No formation energy or thermal conductivity was compared.", "properties": {"Young's modulus": {"bar": "missed, with an error in a change of 31%, against a bar of 22% and 143% for predicting no change", "least_change_taken_as_resolved": "37%"}, "dielectric constant κ": {"bar": "missed, with an error in a change of 23%, against a bar of 15% and 40% for predicting no change", "least_change_taken_as_resolved": "27%"}, "mean bond length": {"bar": "missed, with an error in a change of 2.7% among films, against a bar of 2% and 22% for predicting no change", "least_change_taken_as_resolved": "4%"}, "mean coordination number": {"bar": "missed, with an error in a change of 13% (15% among films), against a bar of 10% and 69% for predicting no change", "least_change_taken_as_resolved": "17%"}}, "failed": {"refractive index": "an error in a change of 76%, against a bar of 3.5% and 18% for predicting no change"}}, "atoms_in_the_cell": {"H": 70, "Si": 79}, "density_g_per_cm3": 1.778, "youngs_modulus_gpa": 46.637, "mean_coordination": 4.013, "mean_bond_length_angstrom": 2.328, "formation_energy_ev_per_atom": 0.146, "pressure_gpa": 2.281, "static_dielectric_constant": 8.235, "refractive_index": 2.89, "bulk_modulus_gpa": 36.94, "shear_modulus_gpa": 18.082, "electronic_dielectric_constant": 6.889, "hse06_gap_between_levels_at_gamma_ev": 1.244, "failures": [], "structure_from_the_learned_potential": {"cubic_cell_side_angstrom": 12.883, "positions_angstrom": {"H": [[12.867, 2.572, 11.681], [9.835, 2.566, 10.531], [4.029, 11.914, 0.016], [6.736, 4.906, 12.525], [4.603, 9.263, 5.878], [12.57, 0.379, 6.043], [3.658, 5.921, 7.911], [1.448, 6.246, 10.38], [10.389, 11.641, 11.844], [12.429, 11.712, 0.237], [7.5, 4.493, 4.78], [9.859, 4.196, 12.25], [8.697, 3.0, 1.201], [12.214, 5.794, 4.011], [5.92, 11.384, 4.013], [4.523, 5.212, 3.352], [5.535, 12.353, 1.764], [2.692, 6.169, 12.582], [1.106, 3.388, 9.233], [3.422, 6.736, 1.87], [2.421, 3.848, 4.036], [4.636, 1.218, 5.19], [2.447, 8.057, 12.084], [0.454, 7.338, 6.122], [6.568, 2.095, 9.86], [8.072, 0.107, 11.423], [0.229, 3.031, 2.285], [1.665, 12.331, 12.438], [2.393, 2.361, 8.437], [1.826, 4.3, 2.1], [2.924, 0.986, 12.045], [5.175, 4.0, 10.247], [10.247, 11.032, 7.614], [4.031, 9.473, 0.228], [11.208, 1.135, 9.89], [4.208, 5.843, 5.582], [9.641, 0.874, 1.283], [6.489, 9.683, 10.575], [11.372, 2.088, 1.0], [8.314, 10.532, 12.311], [6.769, 2.941, 12.099], [3.062, 4.242, 9.416], [4.071, 11.95, 5.706], [0.907, 0.082, 9.868], [12.405, 7.702, 8.224], [2.854, 8.997, 7.472], [0.44, 10.78, 11.101], [0.319, 8.696, 12.279], [12.028, 10.297, 9.174], [12.198, 5.361, 1.726], [8.872, 5.85, 12.747], [8.911, 0.197, 9.642], [1.791, 11.278, 5.728], [6.361, 11.645, 12.412], [4.498, 10.319, 10.649], [6.528, 0.429, 4.147], [9.335, 9.56, 8.837], [6.584, 11.264, 9.024], [2.111, 8.879, 5.436], [1.921, 8.367, 9.56], [4.711, 8.042, 10.667], [10.867, 9.527, 5.996], [5.815, 12.189, 6.973], [5.087, 9.855, 8.165], [5.309, 7.843, 3.193], [4.232, 9.65, 3.07], [1.307, 5.361, 6.577], [10.046, 4.953, 1.373], [2.525, 5.493, 3.774], [3.58, 7.585, 4.121]], "Si": [[5.573, 4.719, 2.437], [6.611, 7.883, 0.339], [7.698, 9.824, 6.103], [8.941, 11.372, 3.081], [7.469, 7.065, 9.436], [2.852, 11.875, 4.875], [7.16, 12.877, 12.585], [0.472, 4.144, 6.342], [12.72, 3.492, 8.478], [5.474, 2.453, 2.102], [2.706, 1.021, 7.879], [9.79, 10.437, 12.478], [3.398, 11.045, 9.977], [11.692, 1.436, 8.509], [1.416, 9.724, 1.901], [0.694, 8.499, 5.229], [7.611, 5.13, 3.282], [3.854, 2.036, 6.151], [11.579, 5.09, 9.693], [0.307, 5.737, 11.196], [10.4, 10.093, 1.835], [8.363, 0.47, 8.287], [3.217, 10.72, 2.919], [3.635, 5.018, 12.558], [12.854, 0.073, 3.036], [11.577, 4.903, 5.013], [9.057, 4.316, 7.504], [1.986, 0.905, 3.859], [12.053, 6.836, 1.703], [0.991, 3.636, 11.979], [8.974, 1.887, 4.975], [6.502, 8.52, 2.641], [10.155, 6.097, 6.449], [2.37, 3.491, 0.984], [8.852, 7.295, 0.18], [12.508, 11.155, 1.608], [12.283, 7.535, 12.359], [1.991, 2.884, 5.068], [12.206, 10.186, 5.977], [2.177, 9.533, 8.671], [9.677, 12.525, 4.955], [0.731, 7.874, 3.025], [11.137, 6.929, 8.355], [6.487, 7.102, 7.293], [5.729, 5.723, 0.372], [2.739, 6.818, 3.181], [5.63, 9.212, 6.952], [4.748, 5.616, 6.942], [6.211, 3.436, 9.351], [9.029, 11.553, 6.946], [11.957, 12.332, 5.052], [8.378, 0.189, 1.67], [1.79, 11.11, 11.612], [4.227, 0.242, 9.42], [10.247, 8.373, 11.575], [4.006, 1.651, 11.278], [11.972, 2.09, 2.359], [9.811, 4.027, 10.784], [10.001, 7.777, 2.161], [4.078, 12.314, 1.443], [5.444, 3.421, 7.129], [8.033, 4.818, 9.549], [9.226, 4.01, 2.146], [7.504, 3.436, 6.038], [8.351, 7.538, 5.885], [7.027, 10.399, 3.91], [0.625, 12.865, 8.391], [6.197, 12.545, 8.372], [2.574, 9.32, 12.837], [9.763, 2.06, 7.289], [10.532, 3.166, 3.83], [9.516, 8.196, 9.396], [0.165, 10.593, 8.127], [5.869, 1.921, 12.701], [3.32, 1.568, 2.068], [2.996, 3.685, 10.782], [7.216, 1.41, 3.265], [6.142, 8.298, 10.969], [8.237, 7.292, 3.593]]}}, "structure_relaxed_by_dft": {"cubic_cell_side_angstrom": 12.883, "positions_angstrom": {"H": [[12.829, 2.611, 11.66], [9.886, 2.624, 10.546], [3.991, 11.904, 12.88], [6.75, 4.877, 12.524], [4.614, 9.263, 5.886], [12.509, 0.418, 6.032], [3.708, 5.932, 7.949], [1.5, 6.276, 10.375], [10.348, 11.612, 11.898], [12.407, 11.658, 0.218], [7.508, 4.542, 4.834], [9.98, 4.246, 12.296], [8.687, 2.981, 1.198], [12.217, 5.772, 3.971], [5.888, 11.325, 4.008], [4.463, 5.138, 3.329], [5.49, 12.37, 1.778], [2.701, 6.15, 12.641], [1.154, 3.52, 9.175], [3.447, 6.756, 1.885], [2.4, 3.851, 3.994], [4.638, 1.201, 5.187], [2.428, 8.009, 12.11], [0.349, 7.349, 6.117], [6.602, 2.097, 9.843], [8.039, 12.881, 11.379], [0.228, 3.038, 2.328], [1.658, 12.313, 12.443], [2.394, 2.396, 8.46], [1.802, 4.322, 2.131], [2.939, 0.966, 12.015], [5.21, 4.046, 10.225], [10.25, 11.046, 7.58], [4.044, 9.451, 0.238], [11.312, 1.206, 10.022], [4.224, 5.87, 5.588], [9.617, 0.842, 1.228], [6.51, 9.713, 10.554], [11.358, 2.115, 1.006], [8.282, 10.436, 12.363], [6.815, 2.878, 12.078], [3.083, 4.26, 9.414], [4.054, 11.912, 5.724], [0.955, 0.125, 9.856], [12.441, 7.773, 8.241], [2.838, 8.981, 7.474], [0.446, 10.763, 11.056], [0.298, 8.742, 12.302], [12.005, 10.346, 9.133], [12.196, 5.305, 1.666], [8.833, 5.809, 12.769], [8.95, 0.152, 9.667], [1.753, 11.274, 5.733], [6.302, 11.566, 12.41], [4.517, 10.324, 10.631], [6.514, 0.368, 4.077], [9.324, 9.62, 8.884], [6.629, 11.297, 9.007], [2.074, 8.852, 5.429], [1.854, 8.421, 9.587], [4.717, 8.042, 10.654], [10.845, 9.518, 6.024], [5.876, 12.264, 6.933], [5.09, 9.86, 8.194], [5.298, 7.784, 3.218], [4.211, 9.634, 3.047], [1.313, 5.382, 6.557], [10.005, 4.973, 1.426], [2.559, 5.504, 3.822], [3.573, 7.631, 4.136]], "Si": [[5.536, 4.661, 2.429], [6.613, 7.875, 0.345], [7.7, 9.851, 6.111], [8.931, 11.349, 3.057], [7.483, 7.09, 9.45], [2.828, 11.869, 4.888], [7.134, 12.787, 12.552], [0.474, 4.16, 6.324], [12.738, 3.54, 8.475], [5.458, 2.394, 2.051], [2.693, 1.06, 7.875], [9.765, 10.389, 12.513], [3.403, 11.045, 9.975], [11.696, 1.494, 8.609], [1.407, 9.69, 1.888], [0.65, 8.488, 5.208], [7.57, 5.079, 3.304], [3.863, 2.038, 6.143], [11.603, 5.149, 9.692], [0.358, 5.76, 11.19], [10.403, 10.042, 1.862], [8.408, 0.508, 8.326], [3.194, 10.709, 2.917], [3.644, 4.996, 12.58], [12.84, 0.063, 3.016], [11.571, 4.903, 4.996], [9.129, 4.331, 7.55], [1.979, 0.903, 3.857], [12.053, 6.786, 1.691], [0.99, 3.636, 11.962], [8.908, 1.888, 4.938], [6.486, 8.471, 2.655], [10.188, 6.121, 6.455], [2.325, 3.516, 0.998], [8.846, 7.259, 0.183], [12.497, 11.127, 1.603], [12.306, 7.543, 12.363], [2.0, 2.899, 5.055], [12.178, 10.199, 5.949], [2.158, 9.555, 8.662], [9.632, 12.552, 4.92], [0.729, 7.834, 3.014], [11.173, 6.994, 8.352], [6.501, 7.107, 7.302], [5.748, 5.7, 0.375], [2.759, 6.824, 3.199], [5.637, 9.224, 6.973], [4.771, 5.619, 6.948], [6.25, 3.449, 9.349], [9.029, 11.6, 6.935], [11.916, 12.351, 5.035], [8.351, 0.16, 1.63], [1.788, 11.092, 11.604], [4.231, 0.24, 9.381], [10.249, 8.336, 11.582], [4.017, 1.642, 11.245], [11.955, 2.103, 2.372], [9.856, 4.084, 10.828], [10.007, 7.726, 2.165], [4.034, 12.309, 1.425], [5.473, 3.423, 7.125], [8.074, 4.847, 9.57], [9.209, 3.977, 2.168], [7.573, 3.453, 6.077], [8.371, 7.551, 5.901], [7.018, 10.363, 3.893], [0.619, 0.04, 8.384], [6.241, 12.582, 8.35], [2.585, 9.293, 12.829], [9.832, 2.066, 7.298], [10.514, 3.148, 3.867], [9.521, 8.234, 9.391], [0.156, 10.648, 8.093], [5.882, 1.866, 12.653], [3.274, 1.569, 2.03], [3.011, 3.688, 10.78], [7.208, 1.396, 3.235], [6.145, 8.332, 10.97], [8.238, 7.251, 3.608]]}}, "run_times": ["melt and quenches on learned NEPs in LAMMPS, and an anneal on PET-MAD-S 1.6, 6 runs (149 atoms): 4,325 to 11,010 s each on 4 vCPUs (AMD EPYC, Intel Xeon).", "r²SCAN+rVV10 relaxation in VASP, 6 runs (149 atoms): 244 to 757 s each on 16 vCPUs (AMD EPYC, Intel Xeon).", "r²SCAN response to a field in VASP, 4 runs (149 atoms): 1,139 to 1,636 s each on 16 vCPUs (AMD EPYC).", "r²SCAN+rVV10 force constants in VASP, 4 runs (149 atoms): 489 to 907 s each on 16 vCPUs (AMD EPYC).", "r²SCAN+rVV10 elastic constants in VASP, 6 runs (149 atoms): 583 to 928 s each on 16 vCPUs (AMD EPYC, Intel Xeon).", "HSE06 levels in VASP, 4 runs (149 atoms): 64 to 101 s each on 16 vCPUs (AMD EPYC, Intel Xeon).", "r²SCAN optical spectrum in VASP, 4 runs (149 atoms): 318 to 424 s each on 16 vCPUs (AMD EPYC, Intel Xeon)."]}